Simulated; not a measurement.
{"formula": "KBi(SO4)2", "space_group": "R32", "property": "relaxed structure and formation energy", "method": {"name": "r²SCAN", "program": "dft", "known_error": "On oxides and halides in our tests, it missed measured formation enthalpies by 0.07 eV per atom and volumes by 1% on average. Its competing phases and elements may have used any of our builds. Put on one zero, their energies agreed within 0.13 meV per atom in nine of ten, but about one magnetic run in fifty ended in another state."}, "notes": ["The values with spin–orbit coupling rest on a further run, with no atom moved. All the others leave it out. In our tests on four compounds of Pb, formation energies lay 0.12 eV per atom below measured enthalpies on average without the coupling, and 0.03 below with it.", "The hull is built from a list of measured and predicted phases of these elements, in the same method. Most of those were relaxed by a learned potential and then loosely by DFT, which in a few left the potential's cell as it was.", "Without spin–orbit coupling, which lowers free atoms of Tl, Pb, Bi and Po, the cohesive energy is too high.", "A label such as O1 counts that element's sites, in the structure's order.", "With spin–orbit coupling a gap in r²SCAN is usually too narrow, so it needn't be nearer the real one than the gap without."], "values": {"formation_energy_eV_per_atom": -1.638, "energy_above_hull_meV_per_atom": 33, "cohesive_energy_eV_per_atom": 4.29, "band_gap_eV": 4.92, "gap_is_direct": false, "least_direct_gap_eV": 4.96, "density_g_per_cm3": 4.2, "volume_Å3_per_atom": 14.51, "magnetic_order": "none", "formation_energy_with_spin_orbit_eV_per_atom": -1.59, "band_gap_with_spin_orbit_eV": 3.64, "least_direct_gap_with_spin_orbit_eV": 3.71, "dimensions_of_bonding": 3, "is_polar": false, "nearest_neighbours_Å": {"S–O": 1.45, "Bi–O": 2.37, "K–O": 2.94}, "neighbours": {"K": "12 O (6 at 2.94 and 6 at 3.10 Å) [distorted KO₁₂ anticuboctahedron]", "Bi": "6 O at 2.37 Å [BiO₆ trigonal prism]", "S": "4 O (1 at 1.45 and 3 at 1.50 Å)", "O1": "1 S at 1.45 Å and 3 K at 2.94 Å", "O2": "1 S at 1.50 Å, 1 Bi at 2.37 Å (S–O–Bi 130°) and 1 K at 3.10 Å"}, "lowest_mixture_of_other_formulas": [{"formula": "Bi2(SO4)3", "space_group": "C2/c", "share_of_atoms": 0.708, "formation_energy_eV_per_atom": -1.469, "structure_is_from": "the Materials Project"}, {"formula": "K2SO4", "space_group": "Pnma", "share_of_atoms": 0.292, "formation_energy_eV_per_atom": -2.047, "structure_is_from": "the Materials Project"}], "energy_above_that_mixture_meV_per_atom": 0}, "structure": {"cell": {"a": 5.006, "c": 24.064}, "sites": [["K", "3a", 0, 0, 0], ["Bi", "3b", 0, 0, 0.5], ["S", "6c", 0, 0, 0.25], ["O", "6c", 0, 0, 0.3101], ["O", "18f", -0.0094, 0.7158, 0.228]], "relaxed_in": "r²SCAN", "before_relaxation": {"source": "a calculated one, made by putting other elements into a structure from the Materials Project or the Crystallography Open Database and relaxing it with the learned potential PET-OMat", "space_group": "R32", "cell": {"a": 5.068, "c": 26.038}, "sites": [["K", "3a", 0, 0, 0], ["Bi", "3b", 0, 0, 0.5], ["S", "6c", 0, 0, 0.2447], ["O", "6c", 0, 0, 0.3007], ["O", "18f", 0.0013, 0.7222, 0.2244]]}}, "notes_on_the_results": {"notes": ["DFT reaches this structure both by itself and after a learned potential has taken the relaxation's first steps. No distortion of lower symmetry was looked for, except any that an order of spins or orbitals brings, so the crystal may be unstable against one.", "Through its 6 O, Bi shares corners with 6 S. Through its 4 O, S shares corners with 3 Bi. That count leaves out K.", "The formation energy is relative to bcc K, rhombohedral Bi, orthorhombic S₈ and O₂ molecules.", "The crystal lies 33 meV per atom above another structure of this formula, one built by analogy with a form of TlBiS₂O₈, in space group C2/c. That structure has a formation energy of −1.671 eV per atom and 13.7 Å³ per atom, and is listed with 24 atoms in its primitive cell. On its own mesh of k-points, that structure's gap is 4.8 eV in r²SCAN.", "No moments survive from a start with parallel spins.", "The band gap is indirect, from a point near k = (0.4, 0, 0.52) to a point near k = (0, 0.24, 0.22). The least direct gap lies at a point near k = (0.28, 0, 0.04). Here k is in the reciprocal axes of the conventional cell.", "Without spin–orbit coupling, a wide gap in r²SCAN of an oxide of Bi is typically within about 10% of the measured edge of absorption."]}, "run_times": {"relaxation_and_ground_state": ["r²SCAN single point, 4 runs (12 atoms): from 6 s (32 k-points) to 26 s (256 k-points) on 4 vCPUs (Intel Xeon), summing to 61 s.", "r²SCAN relaxation, 3 runs (12 atoms): from 9 s (32 k-points, 2 steps) to 15 s (32 k-points, 8 steps) on 4 vCPUs (Intel Xeon), summing to 37 s.", "r²SCAN single point with band energies, 3 runs (12 atoms, 64 k-points): from 17 s (bands at 51 k-points) to 22 s (bands at 29 k-points) on 4 vCPUs (Intel Xeon), summing to 56 s.", "r²SCAN+SOC single point with band energies, 2 runs (12 atoms, 32 k-points): 7 s (with a search for the band edges over many further k-points) and 10 s (bands at 13 k-points) on 16 vCPUs (Intel Xeon).", "Together these used 15 vCPU-minutes."]}}